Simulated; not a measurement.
{"formula": "Hf4C2AsP", "space_group": "P-6m2", "property": "orbital make-up of the electronic states", "method": {"name": "r²SCAN, with Löwdin's projections of the states", "program": "our DFT code", "known_error": "In our tests on 61 crystals, our DFT code and VASP agreed within 0.05 eV on a centre and 1 point on a share nine times in ten, but another choice of orbitals often changes a share by 10 to 60% of itself, and typically moves a centre by 0.1 eV, or by 0.3 for an early metal's d and 0.7 for a metal's p."}, "notes": ["Our DFT code projects the states on free atoms' orbitals, made orthogonal by Löwdin's method, and our own script averages over energy, so counts and shares are approximate.", "A shell's centre is the mean energy of the middle 80% of its filled states, over all its element's atoms, and its marks are the means around their 10% and 90% points. Its count includes its share of the bonds, so a formally empty shell has one too.", "Energies are from the Fermi level, and states are counted down to −17 eV. A shell may have gaps between its marks, so its centre is a mean and needn't be a level. Weight in a distant band can pull a mark far out, and the centre too.", "Densities of states are of both spins, and are converged to about 5%, except beside narrow peaks and in dips. Those at the Fermi level are averaged over about 0.1 eV, so beside a steep edge they take in its tail.", "The rest of the states lies in shells that aren't named, such as most elements' outer s, or in no orbital, as between the atoms. Most metals' empty p shells aren't projected on, so their neighbours' counts and shares take in part of that weight.", "These states are calculated without spin–orbit coupling, which would split Hf 5d."], "structure": {"cell": {"a": 3.435, "c": 12.139}, "sites": [["Hf", "2g", 0, 0, 0.357], ["Hf", "2h", "1/3", "2/3", 0.1524], ["C", "2i", "2/3", "1/3", 0.2534], ["As", "1a", 0, 0, 0], ["P", "1d", "1/3", "2/3", 0.5]], "relaxed_in": "r²SCAN", "starting_structure": "a calculated one from the Open Quantum Materials Database"}, "values": {"filled_shells": {"Hf 5d": {"electrons_per_atom": 2.9, "centre_eV": null, "lower_mark_eV": null, "upper_mark_eV": -0.7}, "C 2p": {"electrons_per_atom": 3.4, "centre_eV": -3.43, "lower_mark_eV": -5.3, "upper_mark_eV": -2.3}, "As 4s": {"electrons_per_atom": 1.5, "centre_eV": -11.31, "lower_mark_eV": -12.5, "upper_mark_eV": -8.5}, "As 4p": {"electrons_per_atom": 3.8, "centre_eV": -3.24, "lower_mark_eV": -5.5, "upper_mark_eV": -0.9}, "P 3p": {"electrons_per_atom": 3.8, "centre_eV": -3.36, "lower_mark_eV": -5.6, "upper_mark_eV": -1.3}}, "states_at_the_fermi_level_per_eV_per_atom": 0.41, "mean_states_per_eV_per_atom_in_ranges_from_the_fermi_level": {"−1.5 to 0 eV": 0.3, "−0.3 to 0 eV": 0.37, "0 to 0.3 eV": 0.42, "0 to 1.5 eV": 0.24}, "shares_at_the_fermi_level_percent": {"Hf 5d": 77, "As 4p": 8, "C 2p": 6, "P 3p": 5, "the rest": 4}, "states_at_the_fermi_level_per_eV_per_atom_of_its_element": {"Hf 5d": 0.64, "C 2p": 0.1, "As 4s": 0.011, "As 4p": 0.26, "P 3p": 0.16}}, "ground_state": {"method": "r²SCAN", "program": "our DFT code", "energy_above_hull_meV_per_atom": 50, "magnetic_order": "none"}, "notes_on_the_results": {"notes": ["Part of Hf 5d lies far down, among the s bands, which pull its lower mark down to −9.7 eV, and can pull its centre too, which comes out at −3.61 eV, so neither is given as a value.", "Within 1.5 eV of the Fermi level the density of states, per eV and atom and averaged over about 0.1 eV, is highest (0.44) at +0.10 eV. It stays above half of that from −1.03 to +0.47 eV. Within 1.5 eV of the Fermi level it is lowest (0.11) at +0.90 eV."]}, "run_times": {"this_property": ["Our DFT code, r²SCAN single point with density of states (8 atoms, 432 k-points, 2,904-point k-mesh for the density of states): 76 s on 4 vCPUs (AMD EPYC)."]}}